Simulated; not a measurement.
{"formula": "CaLa2Cu", "space_group": "P4/mmm", "property": "optical response and colour of a metal", "method": {"name": "r²SCAN", "program": "dft", "known_error": "In our tests on 21 metals, its reflectance near 633 nm missed the measured one by 4 percentage points in the median, but by 19 to 28 in copper, TiN and AuAl₂, and in an earlier test by 38 in VN."}, "notes": ["The spectrum is that of independent particles, without local fields or spin–orbit coupling. The free electrons' damping isn't calculated, but taken as 0.1 eV. The transitions between bands are smeared by 0.1 eV, and their lifetimes, which would smooth peaks and dips, are left out.", "A reflectance is a flat surface's at normal incidence, and the colour is that of its mirror reflection in daylight. They and ε are means over polarisations. The film is free-standing and has that mean ε, and the sunlight is AM1.5G. The sphere is far smaller than the wavelength, and a value for a range is a mean over photon energy.", "r²SCAN puts the filled d bands of Cu too high, so any transitions from them begin too low, in a true metal by some tenths of an eV. r²SCAN misplaces the f levels of La, so the transitions from or to them are unreliable.", "The lowest plasmon is taken as the first energy at which ε₁ rises through zero with an ε₂ under 2, or under 5 if that zero is sharp. The strongest peak of energy loss can lie far higher. Over 8 eV ε₁ often grazes zero, so the plasmon can be many eV wide, and another zero could have counted. Its energy hasn't been tested against measurement."], "values": {"unscreened_plasma_energy_of_free_electrons_eV": 3.19, "least_unscreened_plasma_energy_over_polarisations_eV": 2.75, "polarisation_of_plasmon_and_onset": "across c", "lowest_plasmon_eV": 9.96, "interband_onset_eV": null, "reflectance_percent": {"450 nm": 52, "550 nm": 60, "633 nm": 61, "650 nm": 61}, "permittivity_at_633_nm": {"ε1": -7.6, "ε2": 14}, "interband_ε2": {"0.5 eV": 64, "0.75 eV": 43, "1 eV": 30, "1.25 eV": 25, "1.5 eV": 20, "2 eV": 14, "3 eV": 5.6, "5 eV": 4.8}, "plasmonic_quality_−ε1/ε2_at_633_nm": 0.53, "colour_CIELAB": {"L*": 81, "a*": 1, "b*": 6, "C*": 6}, "sunlight_absorbed_by_an_opaque_piece_percent": 39, "daylight_through_a_10_nm_film_percent": 37, "width_of_hyperbolic_range_eV": 0.0, "absorption_of_a_small_sphere_in_water_um2_per_um3": {"400 to 700 nm": 31, "700 to 1350 nm": 6.2}, "mean_interband_ε2_from_800_to_2500_nm": 35}, "structure": {"cell": {"a": 3.759, "c": 9.371}, "sites": [["Ca", "1a", 0, 0, 0], ["La", "2h", 0.5, 0.5, 0.3301], ["Cu", "1b", 0, 0, 0.5]], "relaxed_in": "r²SCAN", "starting_structure": "a calculated one from the Alexandria database"}, "ground_state": {"method": "r²SCAN", "program": "dft", "energy_above_hull_meV_per_atom": 53, "magnetic_order": "none"}, "notes_on_the_results": {"notes": ["The free electrons' plasma energy is 3.19 eV (3.4 across c and 2.8 along c). The plasmon is given for light polarised across c, where the crystal conducts best. That polarisation's ε₁ first rises through zero at 3.43 eV, but with an ε₂ of 4.8 that is too damped to count as a plasmon. With such a loss a zero counts only if its width is under a fifth of its energy, and this one's width is 2.09 eV. The lowest zero that is sharp, or has little loss, is the plasmon at 9.96 eV.", "Up to 8 eV, the mean ε₂ of the transitions between bands has local peaks of 7.0 at 3.8 eV and 3.8 at 6.4 eV. For light polarised across c, the ε₂ of the transitions between bands is already over 1 at 0.3 eV, the lowest energy that is looked at, so no onset is given. A clear window, in which it stays under 1 just above the plasmon, is looked for only where the plasmon lies under 5 eV.", "At 633 nm, depending on the polarisation, it reflects 64% across c and 57% along c, a contrast of 7 points.", "Between 0.5 and 5 eV, a small sphere of it in water absorbs with its most prominent peak at 3.12 eV, where its cross-section for each volume is 67 μm² per μm³ and ε is −2.8 + 4.2i for the polarisation that absorbs most. By 5 eV that cross-section has risen further, to 96. The sphere's plasmon needs ε₁ near −3.5 and a small ε₂.", "From 3.44 eV to 3.80 eV, ε₁ is negative for one polarisation and positive for another. But to count as hyperbolic it has to be larger in size than ε₂ in both, and no such range is 0.05 eV wide. Within that stretch it comes nearest at 3.68 eV, where ε is 0.70 + 6.0i across c and −1.2 + 7.1i along c."]}, "run_times": {"this_property": ["r²SCAN single point with independent-particle optics (4 atoms, 432 k-points, 92 bands, k·p interpolation between the k-points): 47 s on 4 vCPUs (Intel Xeon)."]}}